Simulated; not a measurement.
{"formula": "Ni12InSb3", "space_group": "P4/mmm", "property": "Bader charges", "method": {"name": "r²SCAN, with Bader's analysis of the density", "program": "our DFT code", "known_error": "In our tests on over 100 crystals, our DFT code's and VASP's mean charges of an element differed by 0.01 e in the median, and by about 0.3 e at most, in perchlorates, where our DFT code's match a calculation with all the electrons."}, "notes": ["Sites are numbered by element in the order of the structure's list, and are given only where an element's atoms differ by 0.05 e or more.", "A Bader charge is not an oxidation state: in a salt it's usually smaller, and in an alloy it also counts how the atoms share the space.", "Our own script averages the atoms' charges, and gives any maximum of the density on a bond between two like atoms of a non-metal or metalloid to those atoms.", "Electrons between the atoms, as in an electride, count as an atom's unless the density has a maximum there.", "The values leave out spin–orbit coupling."], "values": {"mean_charges_e": {"Ni": -0.13, "In": 0.53, "Sb": 0.34}, "charges_of_unlike_sites_e": {"Ni1": -0.18, "Ni2": -0.1, "Ni3": -0.11, "Ni4": -0.15, "Ni5": -0.1}, "mean_basin_volumes_Å3": {"Ni": 11.5, "In": 14.2, "Sb": 16.1}}, "structure": {"cell": {"a": 3.694, "c": 14.728}, "sites": [["Ni", "1a", 0, 0, 0], ["Ni", "1b", 0, 0, 0.5], ["Ni", "2g", 0, 0, 0.2535], ["Ni", "4i", 0, 0.5, 0.1273], ["Ni", "4i", 0, 0.5, 0.3755], ["In", "1c", 0.5, 0.5, 0], ["Sb", "1d", 0.5, 0.5, 0.5], ["Sb", "2h", 0.5, 0.5, 0.248]], "relaxed_in": "r²SCAN", "starting_structure": "a calculated one from the Alexandria database"}, "ground_state": {"method": "r²SCAN", "program": "our DFT code", "energy_above_hull_meV_per_atom": 34, "magnetic_order": "none"}, "run_times": {"this_property": ["Our DFT code, r²SCAN single point with Bader charges (16 atoms, 1,014 k-points): 34 s on 16 vCPUs (AMD EPYC)."]}}